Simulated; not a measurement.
{"formula": "C7H15ClN2O", "space_group": "P2_1", "property": "band gap", "method": {"name": "HSE06, without phonons or spin–orbit coupling, but for the values that name the coupling", "program": "dft", "known_error": "In our tests on crystals of molecules or rare-gas atoms, HSE06's gap was 2 to 4.6 eV narrower than our G₀W₀'s and 3.8 narrower than one measured band gap, though 0.3 above one edge of absorption."}, "notes": ["HSE06's band edges were sought on its k-mesh, at points where the ground state's bands lie at or near their edges, and where its own levels pointed to a narrower gap. So a place that symmetry doesn't fix is usually taken from those bands, and is only rough.", "Coordinates of k are in the reciprocal axes of the conventional cell."], "structure": {"cell": {"a": 7.146, "b": 8.771, "c": 7.758, "beta": 106.22}, "sites": [["C", "2a", 0.0711, -0.0025, 0.2549], ["C", "2a", 0.0769, 0.8441, 0.1872], ["C", "2a", 0.1002, 0, 0.4601], ["C", "2a", 0.2664, 0.9268, 0.8614], ["C", "2a", 0.3037, 0.9436, 0.5535], ["C", "2a", 0.3966, 0.16, 0.7659], ["C", "2a", 0.4117, 0.4281, 0.1895], ["H", "2a", 0.0716, 0.5466, 0.8109], ["H", "2a", 0.0812, 0.1198, 0.4926], ["H", "2a", 0.1669, 0.4497, 0.5521], ["H", "2a", 0.1225, 0.9782, 0.821], ["H", "2a", 0.1828, 0.0663, 0.2196], ["H", "2a", 0.2566, 0.804, 0.8407], ["H", "2a", 0.2506, 0.2077, 0.7314], ["H", "2a", 0.3058, 0.8189, 0.5532], ["H", "2a", 0.3423, 0.9543, 1.0003], ["H", "2a", 0.3246, 0.4794, 0.2691], ["H", "2a", 0.3537, 0.4593, 0.0487], ["H", "2a", 0.4065, 0.9865, 0.484], ["H", "2a", 0.4202, 0.3048, 0.2062], ["H", "2a", 0.4725, 0.1855, 0.9052], ["H", "2a", 0.4781, 0.2047, 0.6778], ["O", "2a", 0.0379, 0.4063, 0.4918], ["N", "2a", 0.0796, 0.7211, 0.1346], ["N", "2a", 0.3852, 0.9904, 0.747], ["Cl", "2a", 0.4072, 0.5522, 0.7221]], "relaxed_in": "r²SCAN+rVV10", "starting_structure": "a measured one from the Crystallography Open Database"}, "values": {"band_gap_eV": 6.69, "gap_type": "indirect", "valence_top_at": "zone-boundary point k = (0, 0, 0.5)", "conduction_bottom_at": "near k = (0.09, 0, −0.04)", "least_direct_gap_eV": 6.75, "least_direct_gap_at": "near k = (0.09, 0, −0.04)", "band_gap_with_spin_orbit_eV": 6.68}, "ground_state": {"method": "r²SCAN+rVV10", "program": "dft", "energy_above_hull_meV_per_atom": 179, "band_gap_eV": 5.6, "magnetic_order": "none"}, "notes_on_the_results": {"notes": ["The gap with spin–orbit coupling is HSE06's, less the 0.01 eV that the coupling takes from the gap in r²SCAN on this structure."]}, "run_times": {"this_property": ["HSE06 single point with band energies (52 atoms, 20 k-points, bands at 9 k-points): 43 s on 16 vCPUs (AMD EPYC).", "r²SCAN single point, 2 runs (52 atoms): 8 s (24 k-points) and 13 s (90 k-points) on 16 vCPUs (AMD EPYC).", "r²SCAN single point with band energies, 3 runs (52 atoms, 24 k-points): from 15 s (bands at 20 k-points) to 24 s (bands at 71 k-points) on 16 vCPUs (AMD EPYC), summing to 61 s.", "r²SCAN+SOC single point with band energies (52 atoms, 24 k-points, with a search for the band edges over many further k-points): 1.9 min on 16 vCPUs (AMD EPYC).", "Together these used 63 vCPU-minutes.", "Of these, the runs added for a study of the band edges with spin–orbit coupling (methods run: r²SCAN, r²SCAN+SOC) used 52 vCPU-minutes.", "A calculation may also rest on runs that weren't added for it."]}}